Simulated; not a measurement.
{"material": "amorphous Ta₅₇Hf₄₃ oxide", "family": "amorphous high-κ oxides", "design": {"base": "Ta", "second": "Hf", "second_percent": 43, "third": null, "third_percent": 0, "fourth": null, "fourth_percent": 0, "nitrogen": 0}, "nominal_atomic_percent": {"Hf": 13.09, "O": 69.56, "Ta": 17.35}, "method": "One cell of this glass, which learned potentials quenched from the melt and DFT then relaxed. One cell's values scatter about the glass's. Springs kept the hot anions from pairing. So fast a quench leaves more disorder than a real glass has, and the composition may really crystallise or unmix. VASP then calculated the cells in r²SCAN+rVV10 at one k-point, without spin. A cell counts as relaxed if no force is over 0.15 eV/Å. A learned potential proposes how the ions follow a strain or a field, and directions in which it slides are pinned. That can leave one cell's modulus a fifth too high. The moduli are Voigt's averages, an upper bound. Neighbours are counted within 1.32 times the cation's usual distance to its three nearest anions, and their means are over the cations. The mean bond length averages each kind of bond's median. The formation energy is from the elements' crystals and molecules, whose runs had their own cutoff and k-meshes, with no correction. The electrons' responses are plain r²SCAN's. The spectrum is of independent electrons on a finer mesh, with the empty bands raised by HSE06's shift. Tauc's line is fitted where α is 30,000 to 200,000 per cm, and no gap is given where it ends well below the cells' lowest transitions. The index is at 633 nm, from ε∞ in a finite field, with that spectrum's dispersion.", "check_against_measurements": {"summary": "Against measurements on dense films and bulk glasses of oxides and oxynitrides, this method's mean error, and its root-mean-square error in a change, were: density 1% low and 5% (45 cases); Young's modulus 18% low and 21% (29 cases); index 1% high and 3% (34 cases); dielectric constant κ 3% low and 37% (76 cases); Tauc gap 13% low and 23% (31 cases, and 1 with no value). Over amorphous materials of all sorts, they were 1% high and 2% for 50 bond lengths, and 1% high and 13% for 53 coordination numbers. No formation energy or thermal conductivity was compared.", "properties": {"density": {"bar": "met", "least_change_taken_as_resolved": "12%"}, "Young's modulus": {"bar": "missed, with an error in a change of 21% (23% among films), against a bar of 11% and 64% for predicting no change", "least_change_taken_as_resolved": "26%"}, "refractive index": {"bar": "missed, with an error in a change of 4.1% among films, against a bar of 3.5% and 19% for predicting no change", "least_change_taken_as_resolved": "7%"}, "dielectric constant κ": {"bar": "missed, with an error in a change of 37% (45% among films), against a bar of 15% and 90% for predicting no change", "least_change_taken_as_resolved": "57%"}, "Tauc gap": {"bar": "missed, with an error in a change of 23%, against a bar of 9% and 39% for predicting no change", "least_change_taken_as_resolved": "26%"}, "mean bond length": {"bar": "missed, with an error in a change of 2.7% among films, against a bar of 2% and 22% for predicting no change", "least_change_taken_as_resolved": "4%"}, "mean coordination number": {"bar": "missed, with an error in a change of 13% (15% among films), against a bar of 10% and 69% for predicting no change", "least_change_taken_as_resolved": "17%"}}}, "atoms_in_the_cell": {"Hf": 13, "O": 71, "Ta": 18}, "density_g_per_cm3": 7.974, "youngs_modulus_gpa": 88.542, "mean_coordination": 5.806, "mean_bond_length_angstrom": 2.015, "formation_energy_ev_per_atom": -3.282, "static_dielectric_constant": 17.513, "refractive_index": 2.057, "tauc_gap_ev": 4.766, "bulk_modulus_gpa": 69.193, "shear_modulus_gpa": 34.406, "electronic_dielectric_constant": 4.079, "hse06_gap_between_levels_at_gamma_ev": 4.514, "failures": [], "structure_from_the_learned_potential": {"cubic_cell_side_angstrom": 11.294, "positions_angstrom": {"Hf": [[5.52, 9.349, 8.225], [8.551, 7.505, 7.311], [7.53, 7.714, 10.608], [3.22, 8.38, 2.519], [3.03, 6.419, 7.509], [9.703, 10.943, 1.241], [2.226, 8.92, 9.954], [7.522, 1.656, 5.091], [5.628, 5.692, 1.56], [10.447, 9.712, 9.015], [0.369, 8.172, 5.969], [4.811, 10.466, 4.508], [5.6, 7.483, 5.485]], "O": [[10.3, 2.976, 7.337], [8.049, 0.838, 0.984], [3.549, 9.867, 8.652], [4.71, 7.637, 7.288], [8.569, 11.2, 5.26], [2.342, 0.659, 2.543], [9.482, 4.281, 0.378], [7.68, 1.629, 7.131], [1.916, 7.883, 0.815], [10.397, 8.373, 7.458], [9.273, 5.708, 3.581], [6.436, 9.134, 4.407], [0.722, 10.213, 5.708], [5.841, 8.565, 9.994], [2.939, 2.749, 9.169], [4.865, 2.11, 7.351], [10.916, 6.22, 1.866], [7.516, 7.033, 1.397], [9.636, 5.775, 7.48], [7.399, 6.35, 5.811], [2.136, 0.975, 7.206], [7.934, 1.446, 9.707], [10.548, 2.024, 9.801], [9.969, 0.038, 7.845], [11.261, 4.477, 9.434], [7.224, 6.521, 8.69], [6.585, 5.647, 10.954], [7.853, 9.676, 0.091], [8.646, 8.617, 9.118], [11.176, 3.836, 2.639], [6.057, 0.032, 9.053], [0.476, 7.172, 4.272], [3.773, 2.034, 0.755], [0.255, 8.299, 10.125], [5.966, 0.751, 4.349], [2.013, 5.086, 3.645], [9.393, 8.277, 5.253], [6.938, 3.631, 5.007], [11.072, 4.623, 5.438], [10.829, 0.061, 2.95], [4.058, 8.327, 4.348], [0.67, 1.7, 4.424], [4.585, 10.301, 6.526], [4.242, 10.139, 2.485], [3.409, 2.93, 5.317], [4.125, 5.801, 5.581], [5.412, 3.034, 9.956], [1.992, 4.245, 7.247], [2.676, 10.429, 0.039], [10.658, 1.777, 1.14], [8.609, 9.914, 2.722], [2.346, 8.435, 6.549], [10.213, 10.759, 10.655], [1.168, 9.979, 8.467], [4.553, 7.291, 1.62], [4.189, 4.916, 0.208], [10.694, 9.123, 1.463], [2.772, 7.192, 9.272], [1.579, 9.443, 3.154], [6.948, 8.744, 6.851], [4.662, 4.299, 2.847], [6.053, 6.295, 3.717], [1.544, 3.581, 0.143], [9.0, 2.254, 3.844], [7.227, 3.735, 8.371], [7.45, 4.662, 2.272], [0.941, 6.448, 7.091], [4.505, 5.158, 8.365], [5.417, 0.069, 0.498], [9.507, 6.93, 11.25], [2.93, 11.079, 5.002]], "Ta": [[7.491, 5.207, 4.245], [10.692, 2.093, 3.123], [3.383, 3.398, 10.892], [6.261, 1.972, 8.598], [8.301, 9.578, 4.459], [11.174, 4.785, 7.53], [0.017, 7.689, 0.646], [1.231, 11.074, 3.972], [9.379, 1.674, 8.307], [2.983, 2.602, 7.258], [6.158, 5.029, 9.189], [7.065, 11.294, 10.98], [3.616, 4.483, 4.332], [10.984, 3.302, 11.051], [3.581, 0.184, 1.212], [2.557, 10.313, 6.958], [8.961, 5.758, 1.498], [0.082, 5.399, 3.826]]}}, "structure_relaxed_by_dft": {"cubic_cell_side_angstrom": 11.182, "positions_angstrom": {"Hf": [[5.489, 9.202, 8.198], [8.341, 7.378, 7.272], [7.324, 7.646, 10.583], [3.267, 8.491, 2.263], [2.929, 6.31, 7.371], [9.718, 10.993, 1.326], [2.232, 8.749, 9.879], [7.664, 1.557, 5.132], [5.56, 5.519, 1.455], [10.231, 9.591, 8.975], [0.296, 8.121, 5.947], [4.857, 10.367, 4.485], [5.379, 7.374, 5.385]], "O": [[10.189, 2.899, 7.279], [8.002, 0.834, 1.225], [3.525, 9.806, 8.655], [4.636, 7.531, 7.233], [8.655, 10.985, 5.249], [2.429, 0.665, 2.527], [9.385, 4.236, 0.381], [7.696, 1.556, 7.155], [1.869, 7.656, 0.771], [10.162, 8.325, 7.429], [9.137, 5.514, 3.556], [6.402, 8.955, 4.288], [0.729, 10.138, 5.669], [5.543, 8.232, 9.918], [2.803, 2.778, 8.973], [4.783, 2.008, 7.285], [10.67, 6.277, 1.93], [7.316, 6.969, 1.615], [9.429, 5.658, 7.262], [7.229, 6.351, 5.621], [2.094, 1.007, 7.084], [7.892, 1.61, 9.719], [10.66, 1.994, 9.789], [9.953, 0.021, 7.78], [11.049, 4.48, 9.32], [7.008, 6.414, 8.606], [6.863, 5.509, 10.952], [7.354, 9.493, 0.247], [8.392, 8.54, 9.075], [0.01, 3.866, 2.417], [6.161, 11.128, 8.998], [0.485, 7.13, 4.253], [3.332, 1.965, 0.438], [0.196, 8.213, 10.014], [6.091, 0.713, 4.387], [2.062, 5.094, 3.537], [9.334, 8.095, 5.183], [6.953, 3.501, 5.144], [10.986, 4.5, 5.291], [10.79, 0.164, 3.068], [4.005, 8.339, 4.189], [0.904, 1.794, 4.433], [4.557, 10.132, 6.515], [4.454, 10.189, 2.462], [3.536, 3.077, 5.164], [3.858, 5.878, 5.501], [5.286, 2.879, 9.876], [1.889, 4.224, 7.094], [2.908, 9.942, 0.327], [10.716, 1.747, 1.17], [8.727, 9.753, 2.693], [2.3, 8.357, 6.517], [9.458, 10.725, 10.498], [1.13, 9.887, 8.467], [4.438, 7.076, 1.667], [4.458, 5.005, 10.891], [10.846, 9.3, 1.284], [2.678, 7.039, 9.18], [1.624, 9.341, 3.129], [6.867, 8.684, 6.744], [4.404, 4.069, 2.363], [5.598, 5.758, 3.791], [1.589, 3.955, 0.068], [9.092, 2.333, 3.925], [7.001, 3.718, 8.294], [7.286, 4.513, 2.293], [0.825, 6.417, 7.037], [4.371, 4.993, 8.188], [5.443, 0.44, 0.431], [9.318, 6.97, 0.04], [2.987, 11.002, 5.004]], "Ta": [[7.367, 5.018, 4.243], [10.78, 2.178, 3.182], [3.34, 3.478, 10.584], [6.212, 1.898, 8.501], [8.256, 9.401, 4.406], [11.001, 4.713, 7.409], [11.161, 7.663, 0.656], [1.335, 10.975, 3.964], [9.394, 1.625, 8.388], [2.955, 2.622, 7.025], [5.945, 4.95, 9.229], [7.161, 0.072, 10.938], [3.75, 4.566, 4.066], [10.962, 3.376, 11.02], [3.67, 0.239, 1.16], [2.546, 10.216, 6.944], [8.753, 5.698, 1.5], [0.137, 5.384, 3.729]]}}, "run_times": ["melt and quench on the learned potential PET-MAD-S 1.6 (with VASP's single points, to correct its pressure), 3 runs (102 atoms): 6,448 to 11,644 s each on 4 vCPUs (AMD EPYC).", "r²SCAN+rVV10 relaxation in VASP, 6 runs (98 to 102 atoms): 469 to 3,052 s each on 16 vCPUs (AMD EPYC, Intel Xeon).", "r²SCAN response to a field in VASP, 4 runs (98 to 102 atoms): 1,557 to 2,484 s each on 16 vCPUs (AMD EPYC, Intel Xeon).", "r²SCAN response to a field in VASP (again, by damped steps, as the Born charges had missed their sum rule) (102 atoms): 4,339 s on 16 vCPUs (AMD EPYC).", "r²SCAN+rVV10 force constants in VASP, 4 runs (98 to 102 atoms): 598 to 885 s each on 16 vCPUs (AMD EPYC, Intel Xeon).", "r²SCAN+rVV10 elastic constants in VASP, 6 runs (98 to 102 atoms): 880 to 1,564 s each on 16 vCPUs (AMD EPYC).", "HSE06 levels in VASP, 4 runs (98 to 102 atoms): 168 to 384 s each on 16 vCPUs (AMD EPYC, Intel Xeon).", "r²SCAN optical spectrum in VASP, 4 runs (98 to 102 atoms): 570 to 826 s each on 16 vCPUs (AMD EPYC, Intel Xeon).", "melt and quench on the learned potential PET-MAD-S 1.6, 3 runs (98 to 102 atoms): 4,179 to 4,637 s each on 4 vCPUs (Intel Xeon)."]}